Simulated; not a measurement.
{"formula": "Co2PdSi2", "space_group": "P4/mbm", "property": "magnetic ground state among collinear orders", "method": {"name": "r²SCAN", "program": "dft", "known_error": "On metals of V to Ni other than oxides and halides in our tests, it told rightly whether a magnet has a net moment or is an antiferromagnet in 82 of 96, made strong magnets' net moments 14% too large on average, and gave moments to 13 of 22 that have no magnetic order. Its competing phases and elements may have used any of our builds. Put on one zero, their energies agreed within 0.13 meV per atom in nine of ten, but about one magnetic run in fifty ended in another state."}, "notes": ["The moments are spins alone, and a site's is that within a sphere whose radius is about 0.4 of its atom's shortest bond.", "r²SCAN puts the magnetic metals Cr, Fe and Co too low in energy beside many of their compounds, so one that has been made can seem unstable, most of all where that element is among its competing phases.", "Plain r²SCAN's moments in the antiferromagnetic metals that we tested were about right where the measured ones are large, but 1 to 2 μB too high where those are about 2 μB or less. Plain r²SCAN also gives moments, small or large, to many metals that have no magnetic order."], "caution": "Some of these results are doubtful; see the notes after them.", "values": {"magnetic_order": "antiferromagnetic", "kind_of_order_is_decided_in_this_method": false, "net_moment_μB_per_formula_unit": 0.0, "site_moments_μB": {"Co": [0.41, -0.41]}, "list_of_orders": [{"order": "spins opposed in all of the Co–Co pairs at 2.66 Å, half at 3.61 Å and none at 5.10 Å", "energy_meV_per_magnetic_atom": -3.0}, {"order": "the ground state's order (spins opposed in none of the Co–Co pairs at 2.66 Å, all at 3.61 Å and none at 5.10 Å)", "energy_meV_per_magnetic_atom": -1.2}, {"order": "spins opposed in all of the Co–Co pairs at 2.66 Å, half at 3.61 Å and all at 5.10 Å (0.2 μB on Co)", "energy_meV_per_magnetic_atom": -0.7}, {"order": "no moments", "energy_meV_per_magnetic_atom": 0}]}, "structure": {"cell": {"a": 6.607, "c": 2.646}, "sites": [["Co", "4g", 0.1429, 0.6429, 0], ["Pd", "2b", 0, 0, 0.5], ["Si", "4h", 0.3507, 0.8507, 0.5]], "relaxed_in": "r²SCAN", "starting_structure": "a calculated one from the Alexandria database"}, "ground_state": {"method": "r²SCAN", "program": "dft", "energy_above_hull_meV_per_atom": 82}, "notes_on_the_results": {"notes": ["By their coarse meshes of k-points, the list's energies can be several meV off.", "The magnetic order is undecided, since the lowest states are too close to rank with confidence. The values are for one of them. Spins are parallel out to 2.67 Å, and opposed in all of the Co–Co pairs at 3.59 Å and in none at 3.76 Å. The spins form (100) layers 1.4 to 1.9 Å apart, two up and two down. DFT often gives a metal weak moments that the real one lacks, so this one's may not be real.", "This is the lowest state found from 13 collinear starts. The list's distances and energies, per Co, are from rougher runs with fewer k-points, on the structure relaxed from parallel spins. With the two compared states relaxed and with the full k-points, this state lies 3.0 meV per Co below the state without moments. The order that is lowest in the list ends 0.1 meV per Co above this one."]}}